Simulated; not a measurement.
{"series": "Loss of Cl from TiClₙ(OiPr)₄₋ₙ as a radical, in the gas", "what_changes": "the number of Cl ligands, n", "about": "These values are gathered from the members' own records, and the series may have further members that aren't given here. A pair of members is compared in the methods that have both. The methods disagree on it if two put it in opposite orders, each by more than any stated margin, and it's otherwise too close to tell if one is within that margin. Signs are counted likewise. A percentage is null where the mean size is within the margin. Agreement between methods doesn't show that they're right.", "quantities": [{"quantity": "the reaction's enthalpy at 298 K, in kJ/mol", "methods_and_checks": ["Single points, in Gaussian bases, on PBE0-D3(BJ) structures, with shared vibrational and spin–orbit terms. CCSD(T) is in a triple-zeta basis, with MP2's correction to quadruple zeta. A member may never have been made. The check that follows covers only the members that are marked as within it. On 30 measured transition metals' bond enthalpies (nearly all to F, Cl or methyl, and none of them to Zr or Hf), ωB97M-V is off by a mean of 18 kJ/mol (4.8%), and passes the marks that were set beforehand."], "members": [{"member": "TiCl(OiPr)3", "note": "It's within the check.", "ωB97M-V": 415.3, "PBE0-D3(BJ)": 424.0, "r²SCAN-D4": 451.5, "ωB97M(2)": 430.0}, {"member": "TiCl2(OiPr)2", "note": "It's within the check.", "ωB97M-V": 392.7, "PBE0-D3(BJ)": 404.7, "r²SCAN-D4": 434.2, "ωB97M(2)": 411.4, "CCSD(T)": 408.8}, {"member": "TiCl3(OiPr)", "note": "It's within the check.", "ωB97M-V": 371.8, "PBE0-D3(BJ)": 386.8, "r²SCAN-D4": 419.7, "ωB97M(2)": 394.5, "CCSD(T)": 391.2}, {"member": "TiCl4", "note": "It's within the check. ωB97M-V is 6% from this reaction's measured enthalpy, which is 376 kJ/mol by the data of Hildenbrand, J. Phys. Chem. A 113, 1472 (2009), abstract; McBride, Zehe and Gordon, NASA/TP-2002-211556, Table B1. Either may be at fault.", "ωB97M-V": 351.7, "PBE0-D3(BJ)": 369.1, "r²SCAN-D4": 404.5, "ωB97M(2)": 377.9, "CCSD(T)": 374.2}], "agreement": {"margin": 4.0, "all methods": {"on_each_member's_sign": {"agree": 4, "disagree": 0}, "on_each_pair's_order": {"agree": 6, "disagree": 0}}, "PBE0-D3(BJ) against ωB97M-V": {"on_each_member's_sign": {"agree": 4, "disagree": 0}, "on_each_pair's_order": {"agree": 6, "disagree": 0}, "mean_difference": 13.3, "mean_absolute_difference_as_percent_of_the_mean_size": 3.5, "mean_absolute_difference_in_changes_between_members_as_percent_of_their_mean_size": 13.7}, "r²SCAN-D4 against ωB97M-V": {"on_each_member's_sign": {"agree": 4, "disagree": 0}, "on_each_pair's_order": {"agree": 6, "disagree": 0}, "mean_difference": 44.6, "mean_absolute_difference_as_percent_of_the_mean_size": 11.6, "mean_absolute_difference_in_changes_between_members_as_percent_of_their_mean_size": 26.5}, "ωB97M(2) against ωB97M-V": {"on_each_member's_sign": {"agree": 4, "disagree": 0}, "on_each_pair's_order": {"agree": 6, "disagree": 0}, "mean_difference": 20.6, "mean_absolute_difference_as_percent_of_the_mean_size": 5.4, "mean_absolute_difference_in_changes_between_members_as_percent_of_their_mean_size": 18.2}, "CCSD(T) against ωB97M-V": {"on_each_member's_sign": {"agree": 3, "disagree": 0}, "on_each_pair's_order": {"agree": 3, "disagree": 0}, "mean_difference": 19.3, "mean_absolute_difference_as_percent_of_the_mean_size": 5.2, "mean_absolute_difference_in_changes_between_members_as_percent_of_their_mean_size": 15.6}}}, {"quantity": "the length of the bond that breaks, in Å", "methods_and_checks": ["Relaxed in PBE0-D3(BJ), in the DFT code. On 33 measured gas-phase bond lengths, PBE0-D3(BJ) is off by a mean of 0.009 Å (0.5%), and passes the marks that were set beforehand."], "members": [{"member": "TiCl(OiPr)3", "PBE0-D3(BJ)": 2.245}, {"member": "TiCl2(OiPr)2", "PBE0-D3(BJ)": 2.219}, {"member": "TiCl3(OiPr)", "PBE0-D3(BJ)": 2.192}, {"member": "TiCl4", "PBE0-D3(BJ)": 2.163}]}]}